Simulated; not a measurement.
{"material": "an amorphous solid of 71.0% In₂O₃, 29.0% ZnO by moles", "nominal_atomic_percent": {"In": 34.38, "O": 58.59, "Zn": 7.03}, "how_its_cells_were_made": "The learned potential PET-MAD-S 1.6 cooled 6 melts of about 99 atoms (starting temperature 3000 to 3600 K) at 65 to 240 K/ps, with its pressure corrected to DFT's, to 45% of their starting temperature, and then to 300 K in a few ps. VASP, in r²SCAN+rVV10 without spin, then relaxed each glass's atoms and volume at 0 K. Springs kept the hot anions from pairing. So fast a quench leaves more disorder than a real glass has, and the composition may really crystallise or unmix.", "remarks": ["Some of these results are doubtful; see the notes after them."], "cell": "Number 4 of 5. One cell's values scatter about the glass's.", "atoms_in_the_cell": {"In": 34, "O": 58, "Zn": 7}, "structure": {"method": "A learned potential's quench, last relaxed in r²SCAN+rVV10 by our DFT code.", "cubic_cell_side_angstrom": 10.871, "positions_angstrom": {"In": [[7.6, 0.13, 6.51], [0.47, 4.87, 6.16], [8.19, 3.7, 6.91], [7.05, 7.85, 0.86], [5.35, 5.78, 4.04], [2.63, 7.65, 6.14], [2.89, 2.72, 5.82], [1.32, 7.27, 0.37], [9.65, 2.74, 9.76], [9.69, 5.37, 1.38], [9.38, 10.6, 1.33], [5.27, 2.3, 8.34], [7.14, 7.34, 7.37], [4.24, 10.45, 0.35], [7.66, 8.27, 4.05], [6.97, 2.56, 0.87], [4.1, 4.94, 0.87], [1.57, 10.63, 5.37], [1.94, 5.05, 3.45], [2.29, 1.33, 9.11], [6.99, 5.2, 9.86], [3.86, 8.18, 2.68], [3.78, 2.28, 2.66], [1.61, 10.3, 2.01], [0.89, 2.58, 1.24], [1.94, 4.58, 9.12], [6.64, 0.04, 2.63], [9.89, 6.49, 9.11], [6.81, 10.4, 9.58], [6.02, 2.91, 4.97], [0.03, 7.82, 3.46], [4.63, 10.87, 4.79], [9.97, 9.89, 9.3], [9.68, 2.27, 3.86]], "O": [[5.53, 1.49, 3.55], [8.58, 3.82, 0.29], [5.67, 6.2, 0.31], [0.16, 5.45, 10.6], [3.65, 6.11, 2.7], [6.87, 4.41, 3.77], [2.82, 1.08, 4.22], [2.94, 6.03, 10.36], [10.44, 3.69, 2.48], [6.43, 9.37, 7.63], [6.07, 3.89, 6.89], [7.04, 1.13, 8.26], [9.58, 8.81, 4.69], [7.9, 9.32, 2.21], [4.22, 0.22, 9.13], [0.3, 8.12, 9.64], [8.25, 1.42, 2.34], [5.67, 6.31, 8.43], [0.89, 2.81, 10.04], [9.51, 10.65, 7.38], [10.65, 0.85, 5.02], [9.93, 2.93, 7.77], [9.39, 0.83, 10.39], [7.95, 2.02, 5.49], [9.49, 4.29, 5.34], [4.09, 3.81, 4.34], [3.55, 9.64, 5.98], [9.03, 8.02, 7.92], [5.51, 8.87, 10.54], [5.96, 7.54, 2.89], [4.62, 10.09, 2.62], [6.4, 3.25, 9.8], [1.14, 10.59, 9.55], [4.74, 1.59, 6.32], [0.13, 0.91, 2.17], [4.35, 6.63, 5.64], [1.95, 9.05, 3.72], [2.8, 0.98, 1.12], [2.82, 4.47, 7.1], [1.07, 9.02, 6.69], [2.82, 8.78, 0.9], [6.18, 0.58, 0.55], [1.26, 3.57, 4.77], [0.82, 6.36, 2.19], [6.72, 10.13, 4.78], [8.42, 6.53, 10.84], [9.01, 6.65, 2.95], [0.61, 5.74, 7.95], [5.2, 3.36, 1.54], [1.74, 1.33, 7.03], [3.35, 8.07, 8.23], [7.24, 6.73, 5.39], [1.2, 6.51, 4.96], [2.48, 3.77, 1.82], [3.49, 3.02, 9.31], [8.3, 5.36, 8.2], [10.84, 9.02, 1.6], [8.33, 9.35, 10.5]], "Zn": [[4.47, 9.66, 7.74], [1.76, 9.02, 8.64], [10.02, 8.85, 6.51], [4.61, 5.3, 7.1], [10.59, 1.37, 6.88], [8.41, 5.44, 4.31], [4.49, 7.29, 9.7]]}}, "density": {"method": "The volume that VASP's r²SCAN+rVV10 gave after the learned potential's quench.", "known_error": "It was 4% from the measured density (root mean square) in 45 oxide glasses and dense films.", "g_per_cm3": 6.84}, "thermal_conductivity": {"method": "Calculated by the harmonic theory of Allen and Feldman, in r²SCAN+rVV10 without spin, by our plane-wave PAW DFT code. That relaxed the cell's atoms again at its volume, to 0.003 eV/Å, and found its force constants by perturbation theory, at 500 eV and Γ. They were interpolated to 4×4×4 wavevectors, with the long-ranged forces of the Born charges. A mode's diffusivity sums its couplings to the others by the heat flux, and we gave that sum's delta function a Gaussian's standard deviation of 1 meV, which is four spacings of the lower half of the modes. The modes have Bose–Einstein statistics, and the structure is frozen at every temperature. Anharmonicity, the long free paths of sound waves, any electrons' heat and a film's interfaces are left out.", "known_error": "It usually reads low, and it failed its check on films. For about 55 bulk oxide glasses at room temperature, it gave a median 0.8 of the measured value, and 0.65 to 1.1 for eight in ten. About a quarter of those were measured as diffusivities, which we multiplied by our own heat capacities. For 19 oxide and nitride films the median was 0.8 too, but that range was 0.5 to 1.6, and it predicted the changes between one laboratory's films no better than assuming none. In–Zn and In–Ga–Zn oxides read 0.45 to 0.75, and no oxide of Hf or Zr could be checked. Other temperatures are nearly unchecked, and the cold values can be much lower still, as Si₃N₄'s was at 100 K.", "at_300_k_w_per_m_k": 0.815, "along_x_y_and_z_at_300_k_w_per_m_k": [0.83, 0.819, 0.796], "by_temperature_w_per_m_k": {"100 K": 0.468, "150 K": 0.608, "200 K": 0.705, "250 K": 0.771, "300 K": 0.815, "400 K": 0.867, "500 K": 0.895, "600 K": 0.912}}, "dielectric_response": {"method": "Perturbation theory in r²SCAN+rVV10 by our DFT code, on a shifted 2×2×2 mesh, with the ions' part from the harmonic modes at Γ. One soft mode can dominate that part in a cell.", "known_error": "These weren't themselves checked against measurements. In 356 oxide cells both constants were a median 2% above those of a method in VASP, whose static constant erred by about 25% against measured oxides. That one was 1.6 to 1.8 times too high for five of nine films with much La or Zr, and only 0.4 to 0.6 of the four highest measured constants, those of Nb₂O₅, SrTa₂O₆, LaLuO₃ and a bismuth borate.", "electronic_dielectric_constant": 4.65, "static_dielectric_constant": 16.3, "mean_born_charges_e": {"In": 3.27, "O": -2.17, "Zn": 2.11}}, "notes_on_the_results": {"remarks": ["2 of the 6 melts showed Bragg peaks at first, and ended amorphous only when cooled again, faster.", "1 of the 6 melts ended with crystallites or stacked layers, and is left out."]}, "run_times": ["r²SCAN+rVV10 relaxation, perturbation theory with a field and Allen–Feldman sums in our DFT code (99 atoms): 849 s on 16 vCPUs (AMD EPYC)."]}